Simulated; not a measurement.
{"formula": "BaBiBSe4", "space_group": "C2/m", "property": "barrier to an ion's migration", "of": {"ion": "Ba", "charge": 2, "mechanism": "interstitial", "path": "the easiest"}, "method": {"name": "a search for hops in the learned potential PET-MAD, which gave no path to be calculated in r²SCAN+rVV10", "program": "UPET 0.3.1 and ASE 3.30", "known_error": "For insulators' own interstitials we have compared only four barriers with measurements, and plain r²SCAN was 0.2 to 0.4 eV too low for F in three fluorites, and 0.06 for Ag in AgBr."}, "notes": ["Within one search, any second potential only recalculates the energies, with no atom moved, and its figures aren't given here.", "The values leave out spin–orbit coupling.", "The remaining notes are on the crystal's structure and ground state.", "Without spin–orbit coupling, the gap in r²SCAN+rVV10 of a compound of Pb, Bi or Po can be far wider than the real one, as it is in PbTe and Bi₂Te₃.", "With spin–orbit coupling a gap in r²SCAN+rVV10 is usually too narrow, so it needn't be nearer the real one than the gap without."], "structure": {"cell": {"a": 15.423, "b": 6.567, "c": 7.9, "beta": 101.59}, "sites": [["Ba", "4i", 0.1836, 0, 0.1859], ["Bi", "4i", 0.456, 0, 0.2437], ["B", "4i", 0.1038, 0, 0.6499], ["Se", "4i", 0.032, 0, 0.8217], ["Se", "4i", 0.3419, 0, 0.9434], ["Se", "8j", 0.1399, 0.2546, 0.5622]], "relaxed_in": "r²SCAN+rVV10", "starting_structure": "a calculated one, made by putting other elements into a structure from the Materials Project or the Crystallography Open Database and relaxing it with the learned potential PET-OMat"}, "values": {"barrier_eV": null}, "ground_state": {"method": "r²SCAN+rVV10", "program": "dft", "energy_above_hull_meV_per_atom": 29, "magnetic_order": "none"}, "notes_on_the_results": {"notes": ["No barrier is given, since in the learned potential PET-MAD the atoms round the interstitial rearrange too far for it to be followed from site to site, which can be a sign that the crystal itself is unstable. That rests on structures that the potential relaxed and DFT didn't."]}, "run_times": {"this_property": ["The learned potential PET-MAD, relaxations and nudged elastic bands for an interstitial's hops, unfinished (57 atoms): 66 s on 16 vCPUs (AMD EPYC)."]}}